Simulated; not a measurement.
{"formula": "NaZnP", "space_group": "P4/nmm", "property": "band gap under pressure", "method": {"name": "r²SCAN, from cells of slightly less and more volume with the shape and atoms relaxed, at 0 K", "program": "dft", "known_error": "In our tests of r²SCAN on nine mostly stiff crystals without moments, the gap's dE/d ln V was on average 1.0 eV from the measured one and its dE/dP 7 meV per GPa, though a soft crystal's error per GPa can be many times that."}, "notes": ["The remaining notes are on the crystal's structure and ground state.", "A real form can lie above another if it is made at high pressure or temperature. DFT can also misrank two forms, as r²SCAN puts rutile above anatase, and hcp Co above bcc.", "The gap in r²SCAN is typically 20 to 30% too narrow, by our tests."], "caution": "The crystal's structure or ground state is in some doubt; see the notes after the results.", "structure": {"origin_choice": 2, "cell": {"a": 4.03, "c": 6.864}, "sites": [["Na", "2c", 0.25, 0.25, 0.3552], ["Zn", "2a", 0.75, 0.25, 0], ["P", "2c", 0.25, 0.25, 0.7886]], "relaxed_in": "r²SCAN", "starting_structure": "a calculated one from the Materials Project"}, "values": {"gap_slope_with_pressure_meV_per_GPa": 24.4, "gap_slope_with_log_volume_eV": -1.2, "least_direct_gap_slope_with_log_volume_eV": -1.2, "hydrostatic_bulk_modulus_GPa": 48.9}, "ground_state": {"method": "r²SCAN", "program": "dft", "energy_above_hull_meV_per_atom": 21, "band_gap_eV": 1.21, "magnetic_order": "none"}, "notes_on_the_results": {"notes": ["With 2% less and more volume (steps of 0.02 in ln V), and the shape and atoms relaxed, the pressure changes by +1.03 and −0.93 GPa, which is a bulk modulus of 48.9 GPa. Each 1% of volume changes a by 0.29% and c by 0.43%.", "The r²SCAN gap changes by +23 meV when squeezed and by −25 meV when stretched, so dE/d ln V is −1.20 eV and dE/dP is 24.4 meV per GPa.", "The gap stays direct, so the least direct gap has nearly the same slope.", "The remaining notes are on the crystal's structure and ground state.", "The crystal lies 21 meV per atom above another structure of this formula, one built by analogy with a form of KZnP, in space group P6_3/mmc."]}, "run_times": {"this_property": ["r²SCAN relaxation in a fixed cell, 5 runs (6 atoms, 384 k-points): from 9 s (1 step) to 18 s (4 steps) on 4 vCPUs (AMD EPYC), summing to 67 s.", "r²SCAN single point with band energies, 3 runs (6 atoms, bands at 42 k-points): from 7 s (96 k-points) to 8 s (72 k-points) on 4 vCPUs (AMD EPYC), summing to 23 s.", "Together these used 6.0 vCPU-minutes."]}}